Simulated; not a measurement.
{"formula": "PbUO2(SeO3)2", "space_group": "Pmc2_1", "property": "point defect", "of": {"defect": "V on U's site"}, "method": {"name": "DD-RSH-CAM supercell at one k-point, with the atoms held where r²SCAN left them after a search in PBEsol, and corrected for its size", "program": "Our DFT code for the hybrid's energies, with VASP 6.6.1 for the search and the defect's orbitals, our DFT code for the band gap and the permittivities, and pydefect 0.10.1 for the correction", "known_error": "Only four levels of V to Ni in semiconductors were checked, which were 0.5 eV from measured ones on average and up to 1.2. Those checks against measurement, and any on this hybrid's levels in the notes, took its energies from VASP, and weren't repeated with our DFT code's, which are used here."}, "notes": ["Charges from +3 to −1 were calculated, in a supercell of 96 atoms whose images lie 11.8 Å apart. There, at one mean-value k-point, away from Γ, VASP relaxed 23 defect structures with PBEsol, and then, with r²SCAN, the best at each charge that the defect held. A relaxation stops, often at its first step in the second functional, once it is predicted to gain under 4 meV more in the first or 8 meV in the second, and that gain is counted. One that runs out of steps may have up to 50 meV left. The size correction (after Kumagai and Oba) uses a static permittivity of 8.1 to 18.6 by axis.", "This V has no valence electron left to give once the defect's charge is −1, so at +3 the further holes are on the host's atoms. Only the nearest neighbours are listed, so longer bonds may be left out.", "The remaining notes are on the crystal's structure and ground state.", "Where empty 5f levels set the gap, that in r²SCAN can be far narrower than a hybrid functional's, and we haven't tested it against measurement.", "With spin–orbit coupling a gap in r²SCAN is usually too narrow, so it needn't be nearer the real one than the gap without."], "caution": "Some of these results are doubtful; see the notes after them.", "structure": {"cell": {"a": 11.955, "b": 5.922, "c": 11.464}, "sites": [["Pb", "2a", 0, 0.0082, 0], ["Pb", "2b", 0.5, 0.4377, 0.2003], ["U", "4c", 0.2481, 0.5039, 0.4454], ["Se", "2a", 0, 0.3531, 0.2516], ["Se", "2b", 0.5, 0.1043, 0.9326], ["Se", "4c", 0.2677, 0.1391, 0.669], ["O", "2a", 0, 0.0893, 0.1995], ["O", "2b", 0.5, 0.1993, 0.7948], ["O", "4c", 0.1073, 0.3318, 0.3503], ["O", "4c", 0.1529, 0.3249, 0.0313], ["O", "4c", 0.1652, 0.1975, 0.5692], ["O", "4c", 0.2197, 0.2508, 0.7951], ["O", "4c", 0.3463, 0.3406, 0.3589], ["O", "4c", 0.3518, 0.3509, 0.6135], ["O", "4c", 0.3902, 0.245, 0.9969]], "relaxed_in": "r²SCAN", "starting_structure": "a measured one from the Crystallography Open Database"}, "values": {"host_band_gap_eV": 5.38, "stable_charges": null, "transition_levels": [{"charges": "+3/0", "above_valence_band_eV": null, "below_conduction_band_eV": null}, {"charges": "0/-1", "above_valence_band_eV": 1.62, "below_conduction_band_eV": 3.76}]}, "ground_state": {"method": "r²SCAN", "program": "our DFT code", "energy_above_hull_meV_per_atom": 0, "magnetic_order": "none"}, "notes_on_the_results": {"notes": ["VASP then ran DD-RSH-CAM on five of the defect's structures and on the perfect cell, with the atoms held. Those are the states that were stable in r²SCAN or might become so, with any other spin that lay lowest in PBEsol but that neither of the two could hold, and the hybrid hasn't tested any other charge. The valence-band top is the perfect cell's highest level, moved by r²SCAN's step from its k-point to the true top, and the gap of 5.4 eV is DD-RSH-CAM's by our DFT code. These values leave out spin–orbit coupling, which narrows the ground state's gap by 0.19 eV. DD-RSH-CAM's share of exact exchange falls from 100% at short range to 26% at long range, which is the inverse of the crystal's electronic permittivity, and is half way between at 0.4 Å. Where a band edge is made of f levels, DD-RSH-CAM's gap can be far too wide. In our tests of CeO₂ and ThO₂, whose f shells are empty, it is 5.0 and 7.3 eV, where HSE06 gives 3.6 and 6.1. Our DFT code then ran each of VASP's DD-RSH-CAM supercells again, with its own PAW files, starting from VASP's spins, and sought no other spin. The hybrid's energies and forces, the potentials for its size corrections and the perfect cell's levels are all our DFT code's. VASP's runs give only the shapes and heights of the defect's orbitals, which decide whether a state counts, and the atoms' shares of the spin.", "As the Fermi level rises through the gap, the defect's charge seems to go from +3 to 0, then −1. (+3/0) isn't settled: at a charge of +2, its electron might trap itself in so polar a crystal, and no distortion that would trap it was calculated. Whatever that state's energy, the charges +3 and +1 cross 1.36 eV above the valence-band top and 4.02 eV below the conduction-band bottom. The charge of 0 may not be stable at all, since the state at a charge of +2 may lie lower. (0/−1) lies 1.62 eV above the valence-band top and 3.76 eV below the conduction-band bottom.", "Counting from the valence-band top, the study from r²SCAN's energies, in HSE06's gap of 3.5 eV, has (+3/0) unsettled at 0.65 eV; (0/−1) at 1.17 eV. That puts (0/−1) 2.38 eV below HSE06's conduction-band bottom. That study's energy at a charge of 0 isn't plain r²SCAN's, whose self-interaction tends to spread a carrier. The trapped hole's energy is taken from its orbital, as calculated in the same structure without that carrier. That study's figures are by VASP.", "At a charge of −1, it has 5 O at 1.65 to 2.01 Å, where U had 2 O at 1.82 Å, and lies 0.7 Å off the site, and 2 O atoms have moved 0.9 to 1.0 Å off their sites. At a charge of 0, with one unpaired electron and 55% of the atoms' spin on one O, it has 5 O at 1.65 to 2.01 Å, where U had 2 O at 1.82 Å, and lies 0.7 Å off the site, and 4 O atoms have moved 0.8 to 1.0 Å off their sites. At a charge of +3, it has 4 O at 1.62 to 1.90 Å, where U had 2 O at 1.82 Å, and lies 0.9 Å off the site, and one O atom has moved 1.6 Å away from the defect's site.", "At a charge of +1, DD-RSH-CAM leaves a force of 2.8 eV/Å, net of any in the perfect cell, on an atom of a localised state that misses being stable by 0.07 eV, so that state might gain up to some tenths of an eV by relaxing. With self-interaction taken out, the study in r²SCAN traps a hole 1.17 eV from the valence-band top, at a charge of 0. Methods can differ by half an eV or more on such a carrier, even on one structure.", "At a charge of +3 at least one starting structure didn't settle, or rearranged the whole cell, and is left out. Where V has a partly filled d or f shell, its levels are less sure, since its structures and spins come from semilocal functionals, and a hybrid too can misplace such a shell. Much of the conduction-band bottom lies on U, whose 5f levels r²SCAN misplaces, so the defect's levels are less sure than usual.", "These further numbers aren't settled. By DD-RSH-CAM's own states, at +3, +1, 0 and −1, (+3/0) lies 1.32 eV above the valence-band top.", "The remaining notes are on the crystal's structure and ground state.", "The ground state's band edges weren't searched for again with spin–orbit coupling, so its gap with that may be too wide."]}, "run_times": {"this_property": ["Our DFT code, r²SCAN DFPT permittivity and Born charges with their ground state (48 atoms, 24 k-points, 96-point k-mesh for the field's response in a reduced basis): 16 min on 16 vCPUs (AMD EPYC).", "Our DFT code, RPA@r²SCAN dielectric matrix at one q-point with its ground state (48 atoms, 2 k-points, 3,385 empty bands, 100 eV screening cutoff): 4.9 min on 16 vCPUs (AMD EPYC).", "Our DFT code, DD-RSH-CAM single point (48 atoms, 8 k-points): 12 min on 32 vCPUs (Intel Xeon).", "Our DFT code, r²SCAN single point (48 atoms, 12 k-points): 48 s on 4 vCPUs (AMD EPYC).", "Our DFT code, HSE06 single point (48 atoms, 8 k-points): 4.3 min on 32 vCPUs (AMD EPYC).", "Our DFT code, r²SCAN single point with band energies (48 atoms, 45 k-points, bands at 4 k-points): 28 s on 16 vCPUs (AMD EPYC).", "Our DFT code, r²SCAN DFPT Γ-point phonons, permittivity and Born charges with their ground state (48 atoms, 24 k-points, 96-point k-mesh for the field's response in a reduced basis): 5.6 h on 16 vCPUs (AMD EPYC).", "pydefect, finite-size charge corrections, 33 runs: 2 to 4 s each on 4 vCPUs, summing to 79 s.", "pydefect, finite-size charge corrections, 3 runs: 3 to 4 s each on 16 vCPUs (AMD EPYC), summing to 11 s.", "Our DFT code, DD-RSH-CAM single point of a supercell, 6 runs (96 atoms, 1 k-point): from 3.1 min to 8.5 min (spin-polarised) on 16 vCPUs (Intel Xeon), summing to 32 min.", "Its runs, timed or not, include those on the perfect crystal, and the semilocal search for the defect's structures."]}}